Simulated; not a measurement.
{"material": "amorphous SiO₂/largely crystalline HfO₂ with an oxide layer of 50% Eu and 50% Lu, at 10.9×10¹⁴ cations/cm²", "family": "thinner and thicker dipole layers between amorphous silica and largely crystalline hafnia", "design": {"dopant": "Eu", "codopant": "Lu", "share": 50, "cations": 12}, "added_cations_1e14_per_cm2": {"Eu": 5.44, "Lu": 5.44}, "method": "Learned potentials made this structure. NEP89 quenched the two films, and PET-MAD relaxed them, and then, with every mass set to 25 u, melted the middle of the stack at 5000 K, held it at 3200 K for 4.5 ps, cooled it to 1400 K in 9 ps and then to 100 K, and relaxed it. r²SCAN in VASP at 420 eV (PAW, Γ point, dipole correction) then relaxed it for up to 12 steps, towards 0.12 eV/Å. Atoms tagged 0 stayed where the potentials put them, and those tagged 2 moved as one body. A threshold shift is the vacuum step of a blank, which is the same stack with a layer of HfO₂, less this stack's. The learned potential is poor for open 4f shells, so it melted Y in place of Eu, and only the DFT relaxation tells the two apart. There Eu is trivalent, with its 4f electrons held in the core, so their levels are left out of the gap. Our DFT code has no PAW file of Eu, Gd or Yb with 4f in the core, so VASP calculated these cells. The undoped ones are our DFT code's. The blank's layer has as many cations as this one. What HSE06 adds to the blank is taken from a blank with eight. No cell was tested for whether bonds still join the silica to the hafnia.", "check_against_measurements": "At this dose the method failed its check. With La, Al and Y, mean shifts from the blank were 0.37 V off, where predicting no shift gives 0.29, though the three came out in the measured order. From the stack with no layer, which wasn't the check's zero, they were 0.20 V off. The measured values were interpolated or scaled from other doses, and the other elements and quantities are unchecked at this one. No measured shift was compared for Eu. No measured shift was compared for Lu.", "limits": "There is no silicon channel, gate metal or fixed charge, and the layer was put at the interface by hand. The potentials have no explicit long-range electrostatics. PET-MAD's energies favour large dipoles more than r²SCAN's do, so it probably exaggerates differences between layers. The slab's free faces can set its gap. The melt's height is fixed by an assumed volume for each oxide, which the added thickness mostly repeats.", "note": "This is one small glass. Its step scatters from glass to glass by 0.6 to 1.2 V, depending on the layer, so only the mean of many is a prediction. A state's shares are of its weight inside VASP's PAW spheres, and another division would give other shares.", "zero_of_the_shifts": "The blank only adds HfO₂ to HfO₂, which should shift nothing, yet its vacuum step lies 0.41 ± 0.05 V from that of the stack with no layer, for an unknown cause. So the zero of these shifts is unsure by about that much, and those from the blank were mostly more negative than the measured ones.", "threshold_shift_of_all_cells_V": {"mean": -0.545, "standard_error": 0.083, "cells": 128, "mean_from_the_stack_with_no_layer": -0.135}, "r2SCAN": {"vacuum_step_hafnia_less_silica_eV": -0.209, "slab_gap_eV": 4.317, "highest_filled_state_shares": {"O": 0.94, "Si": 0.0, "Hf": 0.06, "Eu": 0.0, "Lu": 0.0}, "lowest_empty_state_shares": {"O": 0.33, "Si": 0.11, "Hf": 0.09, "Eu": 0.36, "Lu": 0.11}, "threshold_shift_V": -1.836, "largest_force_left_eV_per_angstrom": 0.381, "dopants": {"Eu": {"effective_coordination_number": 5.17, "oxygen_bond_angstrom": 2.314, "share_of_its_oxygens_on_Si": 0.45, "share_of_its_oxygens_on_Hf": 0.58}, "Lu": {"effective_coordination_number": 4.92, "oxygen_bond_angstrom": 2.17, "share_of_its_oxygens_on_Si": 0.44, "share_of_its_oxygens_on_Hf": 0.52}}, "Si_O_Si_bridges": 40, "oxygens_on_one_Si": 16, "O_O_bonds": 0}, "structure_from_the_learned_potentials": {"cell_angstrom": [10.5, 10.5, 31.0], "elements": "O O O O Si O O Si O O O Si O O Si O O Si O O O O O O O O O O Si O Si O Si O O Si O Si O O O O Si O Si O O Si O O Si Si Si O O Si O O O O O Si Si O Si Si O Si Si Si O O O O O O O O O O Hf Hf Hf Hf Hf O Hf O O Hf Hf O O O O O O O O Hf O O O Hf Hf O Hf O O Hf Hf O Hf O O Hf O O O O O O Hf O O Hf Hf Hf O O Hf Hf Hf O Hf O O O O O O O O O O O O O Eu O O Eu Eu Eu O O Lu Lu O O Eu Lu O O Lu O Lu O O O O O Lu Eu", "tags": "010000101011000010001100101101100111011101101010101010001111111000110110212121212221211122121222221122121221111222212111122112112111222211111221111111111111111111111111111111", "positions_angstrom": [[1.927, 1.31, 7.869], [8.727, 1.327, 11.568], [3.949, 4.829, 6.098], [0.362, 1.265, 5.748], [1.901, 1.433, 6.236], [4.692, 8.739, 5.614], [6.755, 5.988, 12.647], [2.369, 4.428, 6.228], [2.609, 4.139, 10.927], [0.579, 6.617, 7.672], [8.858, 4.919, 11.725], [6.874, 4.967, 13.986], [9.398, 4.539, 7.449], [5.057, 4.369, 8.298], [8.849, 8.543, 6.294], [2.846, 0.21, 5.722], [3.197, 1.537, 11.107], [0.757, 1.27, 8.985], [10.086, 7.746, 5.572], [2.122, 8.178, 6.093], [2.399, 8.703, 11.12], [8.013, 6.923, 10.161], [7.41, 8.107, 5.661], [7.438, 3.297, 8.674], [5.356, 2.659, 10.328], [5.612, 6.641, 6.907], [4.728, 8.013, 9.829], [1.183, 6.062, 12.07], [5.364, 5.053, 6.868], [5.404, 1.098, 12.442], [1.822, 3.214, 14.028], [6.166, 9.104, 7.732], [8.04, 3.655, 7.197], [3.361, 3.698, 13.69], [0.306, 5.076, 9.778], [8.928, 8.135, 9.526], [9.86, 1.13, 8.181], [1.994, 2.622, 11.181], [7.766, 3.05, 17.172], [0.882, 2.453, 10.039], [2.357, 2.89, 5.674], [8.425, 9.464, 10.352], [7.616, 5.739, 11.222], [6.804, 4.389, 6.386], [7.795, 1.629, 16.3], [1.598, 4.3, 7.683], [2.612, 6.455, 9.83], [5.981, 8.136, 6.424], [0.532, 9.413, 16.408], [1.528, 5.65, 5.473], [4.806, 1.214, 10.928], [9.491, 1.085, 6.594], [6.08, 3.749, 9.386], [8.904, 10.156, 6.142], [3.611, 9.394, 7.92], [0.962, 7.053, 6.154], [8.342, 4.739, 14.575], [10.49, 7.982, 10.009], [6.365, 4.929, 10.477], [0.976, 10.396, 9.783], [8.395, 8.858, 16.311], [8.932, 10.248, 11.72], [3.468, 7.513, 10.743], [8.875, 8.168, 7.868], [4.966, 9.235, 8.811], [0.256, 5.11, 8.187], [4.048, 6.744, 12.006], [1.602, 5.496, 10.663], [3.306, 9.262, 6.32], [0.886, 9.131, 10.752], [5.108, 0.066, 9.815], [8.444, 2.309, 6.374], [2.551, 6.614, 25.465], [2.621, 4.492, 21.929], [2.546, 1.364, 25.468], [3.817, 0.155, 15.687], [6.048, 9.054, 25.524], [9.673, 2.549, 21.122], [4.296, 1.404, 23.514], [7.995, 7.595, 18.489], [9.549, 5.243, 23.993], [4.299, 2.657, 25.098], [0.8, 7.906, 25.095], [4.426, 0.162, 17.514], [7.797, 7.907, 25.095], [5.97, 5.698, 15.094], [0.722, 3.885, 21.394], [9.583, 9.815, 21.992], [7.798, 1.407, 23.513], [0.799, 2.656, 25.096], [9.223, 9.243, 18.102], [2.549, 9.054, 25.527], [8.903, 1.879, 15.093], [0.8, 4.128, 23.707], [0.795, 1.405, 23.512], [2.549, 3.805, 25.525], [9.547, 6.611, 25.466], [7.796, 6.656, 23.511], [6.395, 7.588, 20.784], [4.51, 6.041, 16.622], [6.047, 6.613, 25.465], [9.549, 3.802, 25.519], [2.161, 9.93, 21.509], [2.551, 10.493, 23.998], [2.309, 0.571, 19.938], [6.048, 1.364, 25.468], [6.048, 5.243, 23.994], [6.199, 3.569, 13.447], [9.53, 4.946, 21.946], [7.95, 3.664, 21.478], [5.784, 7.503, 18.911], [7.798, 9.379, 23.708], [6.049, 10.493, 23.998], [9.549, 9.051, 25.519], [6.049, 3.805, 25.522], [6.163, 0.56, 20.064], [4.296, 6.654, 23.508], [7.175, 2.33, 20.045], [1.895, 2.524, 20.355], [0.636, 4.967, 19.703], [5.99, 3.992, 21.964], [4.298, 4.127, 23.708], [4.298, 7.905, 25.095], [7.975, 4.678, 19.747], [5.422, 9.537, 18.919], [7.799, 2.657, 25.096], [6.094, 3.672, 18.477], [7.832, 8.778, 21.502], [4.299, 9.377, 23.709], [0.18, 7.843, 18.782], [9.39, 6.136, 19.315], [4.193, 3.183, 21.584], [9.55, 10.492, 23.996], [0.802, 9.379, 23.709], [2.549, 5.242, 23.995], [7.798, 4.129, 23.706], [9.373, 7.193, 14.436], [9.262, 7.412, 20.944], [4.412, 4.013, 17.122], [8.054, 10.006, 19.764], [0.446, 2.74, 17.565], [9.549, 1.36, 25.468], [0.798, 6.654, 23.511], [4.276, 1.285, 20.654], [5.687, 1.58, 18.136], [2.78, 9.721, 18.32], [6.462, 1.317, 15.408], [6.348, 10.277, 21.868], [4.46, 1.815, 14.511], [4.464, 3.858, 19.736], [5.684, 7.762, 16.783], [4.574, 4.758, 12.15], [0.595, 8.392, 21.661], [9.408, 1.9, 19.077], [1.256, 2.604, 12.606], [0.393, 0.3, 18.972], [9.635, 9.15, 14.685], [1.397, 0.851, 16.816], [2.068, 2.014, 15.071], [10.479, 9.624, 12.048], [9.714, 3.913, 16.162], [10.07, 5.632, 13.294], [6.261, 5.613, 17.964], [2.998, 1.623, 18.05], [1.929, 7.888, 17.57], [9.355, 5.676, 17.31], [7.702, 6.854, 16.354], [0.723, 4.271, 14.547], [2.622, 6.414, 16.245], [8.519, 0.658, 17.395], [3.874, 6.846, 18.515], [8.223, 9.987, 13.184], [7.565, 1.648, 13.29], [2.568, 3.739, 18.456]]}, "structure_after_r2SCAN": {"cell_angstrom": [10.5, 10.5, 31.0], "elements": "O O O O Si O O Si O O O Si O O Si O O Si O O O O O O O O O O Si O Si O Si O O Si O Si O O O O Si O Si O O Si O O Si Si Si O O Si O O O O O Si Si O Si Si O Si Si Si O O O O O O O O O O Hf Hf Hf Hf Hf O Hf O O Hf Hf O O O O O O O O Hf O O O Hf Hf O Hf O O Hf Hf O Hf O O Hf O O O O O O Hf O O Hf Hf Hf O O Hf Hf Hf O Hf O O O O O O O O O O O O O Eu O O Eu Eu Eu O O Lu Lu O O Eu Lu O O Lu O Lu O O O O O Lu Eu", "tags": "010000101011000010001100101101100111011101101010101010001111111000110110212121212221211122121222221122121221111222212111122112112111222211111221111111111111111111111111111111", "positions_angstrom": [[1.927, 1.31, 7.869], [8.761, 1.306, 11.535], [3.949, 4.829, 6.098], [0.362, 1.265, 5.748], [1.901, 1.433, 6.236], [4.692, 8.739, 5.614], [6.855, 5.991, 12.597], [2.369, 4.428, 6.228], [2.707, 4.069, 10.858], [0.579, 6.617, 7.672], [8.9, 4.853, 11.634], [6.975, 4.953, 13.918], [9.398, 4.539, 7.449], [5.057, 4.369, 8.298], [8.849, 8.543, 6.294], [2.846, 0.21, 5.722], [3.207, 1.473, 11.093], [0.757, 1.27, 8.985], [10.086, 7.746, 5.572], [2.122, 8.178, 6.093], [2.424, 8.696, 11.074], [8.048, 6.891, 10.107], [7.41, 8.107, 5.661], [7.438, 3.297, 8.674], [5.362, 2.632, 10.3], [5.612, 6.641, 6.907], [4.76, 8.002, 9.812], [1.353, 5.932, 12.065], [5.364, 5.053, 6.868], [5.432, 1.057, 12.406], [1.865, 3.183, 13.991], [6.166, 9.104, 7.732], [8.04, 3.655, 7.197], [3.405, 3.65, 13.671], [0.371, 5.068, 9.773], [8.958, 8.117, 9.518], [9.86, 1.13, 8.181], [2.039, 2.59, 11.16], [7.808, 2.911, 17.034], [0.894, 2.431, 10.049], [2.357, 2.89, 5.674], [8.459, 9.444, 10.33], [7.667, 5.71, 11.169], [6.804, 4.389, 6.386], [7.864, 1.49, 16.175], [1.598, 4.3, 7.683], [2.716, 6.416, 9.827], [5.981, 8.136, 6.424], [0.68, 9.292, 16.323], [1.528, 5.65, 5.473], [4.818, 1.2, 10.907], [9.491, 1.085, 6.594], [6.076, 3.744, 9.392], [8.904, 10.156, 6.142], [3.611, 9.394, 7.92], [0.962, 7.053, 6.154], [8.405, 4.98, 14.64], [10.518, 7.954, 10.004], [6.378, 4.929, 10.461], [0.993, 10.365, 9.715], [8.618, 8.598, 16.141], [8.978, 10.229, 11.685], [3.514, 7.519, 10.752], [8.875, 8.168, 7.868], [4.966, 9.235, 8.811], [0.256, 5.11, 8.187], [4.096, 6.863, 12.073], [1.708, 5.428, 10.623], [3.306, 9.262, 6.32], [0.917, 9.124, 10.713], [5.111, 0.059, 9.791], [8.444, 2.309, 6.374], [2.678, 6.61, 25.198], [2.753, 4.381, 21.685], [2.674, 1.36, 25.2], [3.689, 0.029, 15.609], [6.175, 9.05, 25.256], [9.772, 2.493, 21.056], [4.423, 1.4, 23.246], [8.106, 7.496, 18.368], [9.676, 5.239, 23.726], [4.426, 2.653, 24.83], [0.927, 7.902, 24.828], [4.607, -0.004, 17.336], [7.924, 7.903, 24.828], [5.865, 5.605, 14.877], [0.844, 3.79, 21.202], [9.697, 9.849, 21.736], [7.925, 1.403, 23.245], [0.926, 2.652, 24.829], [9.375, 9.074, 17.923], [2.676, 9.05, 25.26], [8.874, 1.87, 14.913], [0.927, 4.124, 23.44], [0.922, 1.401, 23.244], [2.676, 3.801, 25.258], [9.674, 6.607, 25.198], [7.923, 6.652, 23.243], [6.534, 7.527, 20.645], [4.619, 5.925, 16.524], [6.174, 6.609, 25.198], [9.676, 3.798, 25.251], [2.402, 10.059, 21.47], [2.678, 10.489, 23.731], [2.561, 0.511, 19.776], [6.175, 1.36, 25.2], [6.176, 5.239, 23.727], [6.413, 3.517, 13.373], [9.66, 4.934, 21.661], [8.069, 3.621, 21.276], [5.897, 7.411, 18.804], [7.925, 9.375, 23.44], [6.176, 10.489, 23.73], [9.676, 9.047, 25.251], [6.176, 3.801, 25.255], [6.311, 0.491, 19.861], [4.424, 6.65, 23.241], [7.304, 2.252, 19.902], [1.916, 2.388, 20.136], [0.76, 4.854, 19.501], [6.121, 3.998, 21.744], [4.425, 4.123, 23.441], [4.425, 7.901, 24.828], [8.052, 4.613, 19.548], [5.603, 9.429, 18.761], [7.926, 2.653, 24.829], [6.216, 3.56, 18.32], [7.96, 8.725, 21.331], [4.426, 9.373, 23.441], [0.339, 7.705, 18.656], [9.515, 6.024, 19.236], [4.359, 3.132, 21.406], [9.677, 10.488, 23.728], [0.93, 9.375, 23.442], [2.676, 5.238, 23.728], [7.925, 4.125, 23.439], [9.816, 7.307, 13.968], [9.386, 7.405, 20.76], [4.591, 3.876, 16.919], [8.216, 9.965, 19.539], [0.583, 2.507, 17.457], [9.676, 1.356, 25.201], [0.925, 6.65, 23.244], [4.449, 1.248, 20.46], [5.82, 1.45, 17.979], [2.99, 9.57, 18.2], [6.496, 1.09, 15.365], [6.478, 10.215, 21.646], [4.483, 1.738, 14.505], [4.592, 3.768, 19.546], [5.776, 7.668, 16.654], [4.621, 4.845, 12.231], [0.783, 8.462, 21.309], [9.596, 1.587, 19.078], [1.281, 2.598, 12.574], [0.62, 0.023, 18.917], [9.797, 9.158, 14.552], [1.624, 0.678, 16.695], [2.081, 1.966, 15.016], [10.539, 9.661, 12.001], [9.815, 3.786, 16.15], [10.169, 5.529, 13.172], [6.367, 5.519, 17.783], [3.191, 1.486, 17.906], [2.056, 7.764, 17.451], [9.464, 5.616, 17.232], [7.765, 6.707, 16.313], [0.797, 4.259, 14.512], [2.685, 6.151, 16.268], [8.704, 0.494, 17.158], [4.008, 6.758, 18.41], [8.272, 9.947, 13.135], [7.545, 1.559, 13.197], [2.64, 3.68, 18.236]]}, "run_times": ["melt and quench of 2 cells with the learned potential PET-MAD, 64 runs (174 atoms): 2,977 to 5,186 s each on 4 vCPUs (AMD EPYC, Intel Xeon).", "r²SCAN relaxation in VASP, 128 runs (174 atoms): 2,202 to 7,858 s each on 16 vCPUs (AMD EPYC, Intel Xeon).", "HSE06 single point in VASP, 4 runs (174 atoms): 1,638 to 2,605 s each on 16 vCPUs (AMD EPYC, Intel Xeon)."]}